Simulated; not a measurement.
{"formula": "LaMgFe2Al7", "space_group": "Pbam", "property": "surface energy and work function", "of": {"face": "(1 1 0)", "terminations": ["Fe, with Al at 0.20 Å beneath it as cut", "Al, with MgFeAl at 0.22 Å beneath it as cut"]}, "method": {"name": "r²SCAN on a slab", "program": "dft", "known_error": "In our r²SCAN tests on four faces of Fe and Ni, work functions were 0.25 to 1.0 eV too low, and Fe's mean surface energy matched measurement; other magnets' are untested."}, "notes": ["The slab was started in the crystal's magnetic order, and no other was tried at the face.", "The surface stress is rough: in our test on one face of a metal, it went from 0.8 to 1.9 N/m with the mesh and the thickness.", "The moments are sizes, for each element's outermost atoms, however deep those lie. Each is within a sphere whose radius is about 0.4 of its atom's shortest bond, so a change in that bond at the face changes the value by that alone.", "The cut breaks 12.8 Al–Al (2.65 to 3.12 Å), 12.8 Mg–Al (3.07 to 3.17 Å), 10.2 La–Al (3.23 to 3.33 Å), 6.4 Fe–Al (2.36 to 2.61 Å), 5.1 Mg–Fe (2.69 Å) and 1.3 Fe–Fe (2.71 Å) bonds per nm², for the two new faces together.", "The slab's two sides differ, so its energy and stress are their means, and any pair of numbers is in the order of the terminations.", "The slab is bare and stoichiometric. A learned potential (PET-OMat) chose its cut and starting positions, from which r²SCAN relaxed it, with its middle held. A reconstruction may have been missed, and no other thickness was tried.", "The remaining notes are on the crystal's structure and ground state.", "r²SCAN puts the magnetic metals Cr, Fe and Co too low in energy beside many of their compounds, so one that has been made can seem unstable, most of all where that element is among its competing phases.", "r²SCAN can give a metal moments that are too large, or that the real one lacks, and can choose the wrong order."], "caution": "Some of these results are doubtful; see the notes after them.", "values": {"mean_surface_energy_J_per_m2": 1.45, "work_function_eV": [4.13, 3.71], "mean_tensile_surface_stress_averaged_over_directions_N_per_m": 0.8, "outer_atoms_move_out_from_slab_middle_A": [{"Fe": -0.11}, {"Al": -0.18}], "moment_within_spheres_of_topmost_atoms_μB": [{"Fe": 2.78}, {"Fe": 2.45}], "their_moment_within_spheres_in_the_crystal_μB": [{"Fe": 1.88}, {"Fe": 1.88}]}, "structure": {"cell": {"a": 12.929, "b": 14.544, "c": 4.029}, "sites": [["La", "4g", 0.163, 0.1812, 0], ["Mg", "4g", 0.171, 0.4512, 0], ["Fe", "4g", 0.0319, 0.5886, 0], ["Fe", "4g", 0.1366, 0.8971, 0], ["Al", "2a", 0, 0, 0], ["Al", "2d", 0, 0.5, 0.5], ["Al", "4g", 0.0889, 0.7429, 0], ["Al", "4h", 0.0215, 0.866, 0.5], ["Al", "4h", 0.0496, 0.3229, 0.5], ["Al", "4h", 0.1549, 0.619, 0.5], ["Al", "4h", 0.1621, 0.0038, 0.5], ["Al", "4h", 0.2242, 0.8245, 0.5]], "relaxed_in": "r²SCAN", "starting_structure": "a calculated one from the Materials Project", "slab": {"atoms": 176, "thickness_A": 19.3, "surface_cell": {"a": 8.06, "b": 19.46, "gamma": 90.0}}}, "ground_state": {"method": "r²SCAN", "program": "dft", "energy_above_hull_meV_per_atom": 10, "magnetic_order": "antiferromagnetic"}, "notes_on_the_results": {"notes": ["Another cut of this face, which the learned potential puts about as low or lower, wasn't calculated to the end or failed a check."]}, "run_times": {"this_property": ["The learned potential PET-OMat, first guess at the structure, which DFT may not use (88 atoms): 14 s on 4 vCPUs (AMD EPYC).", "The learned potential PET-OMat, screening and relaxations of candidate slabs, 5 runs: from 8 s (at most 96 atoms) to 3.7 min (at most 200 atoms, 4 faces) on 16 vCPUs, summing to 9.0 min.", "r²SCAN relaxation in a fixed cell, 3 runs (88 atoms, 15 k-points, spin-polarised, cell with vacuum): from 2.1 min (5 steps) to 3.0 min (6 steps) on 16 vCPUs (AMD EPYC), summing to 7.8 min.", "r²SCAN relaxation in a fixed cell, 2 runs (176 atoms, 10 k-points, spin-polarised, cell with vacuum): 6.4 min (5 steps) and 8.1 min (6 steps) on 32 vCPUs (AMD EPYC).", "r²SCAN single point, 6 runs (88 atoms, spin-polarised): from 2.7 min (175 k-points) to 4.2 min (168 k-points) on 16 vCPUs (AMD EPYC), summing to 21 min.", "r²SCAN single point, 2 runs (176 atoms, 21 k-points, spin-polarised, cell with vacuum): 6.8 to 11 min each on 32 vCPUs (AMD EPYC).", "Together these used 27 vCPU-hours.", "These runs were for 5 cuts of its faces together."]}}